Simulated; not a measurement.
{"formula": "BaSr3Ti4O12", "space_group": "I4mm", "property": "barrier to an ion's migration", "of": {"ion": "O", "charge": -2, "mechanism": "vacancy", "path": "the easiest"}, "method": {"name": "r²SCAN in a supercell, on paths from nudged elastic bands in the learned potential PET-MAD", "program": "The DFT code, with UPET 0.3.1 and ASE 3.30 for the paths", "known_error": "For doubly charged ions in crystals without moments we have compared only four barriers with measurements, which plain r²SCAN missed by 0.1 to 0.3 eV, three of them too low."}, "notes": ["The barrier is the least energy, above the lowest form of one isolated vacancy, at which the hops that were found join into an endless path. The energy to make the vacancy, its binding to other defects, and zero-point motion are left out.", "The supercell has 80 atoms and repeats every 11.1 Å, with the crystal's lattice held. The vacancy is made by removing O²⁻, against a uniform background charge, so no polaron goes with it.", "The potential's own values and the size corrections come from structures that the learned potential PET-MAD relaxed and DFT didn't. The potential was trained on r²SCAN, and has no notion of charge.", "Each energy has its own size correction, for the strain between the defect and its periodic copies, which the potential finds in a cell of 320 atoms. By a sum over point charges, the charge's interaction with its copies makes the barrier too high by about 0.5 eV divided by the static permittivity, which wasn't calculated.", "An element's sites are numbered in the order in which the structure lists them.", "Fixed settings of the search for hops, unless a run says otherwise: BFGS relaxes the defect's forms to 0.015 eV/Å or for 150 steps, whichever comes first. A band starts with 5 to 9 images between its ends, and has springs of 1 eV/Å² and the improved tangent. FIRE moves it to 0.3 eV/Å or for 25 steps, and then, with its top image climbing and looser limits for the others, to 0.04 eV/Å or for 80 steps. A band that passes a resting place is split there. A top image that hasn't settled is then moved on its own, by BFGS. A hop is given up if its ends relax to other places, if over 0.12 eV/Å is left on its top image, or if an atom jumps over 2.2 Å between images. In a larger cell BFGS relaxes each form and saddle to 0.01 eV/Å or for 110 steps, with a saddle kept from moving along its band. Any band still running 120 minutes into the search is stopped, and so is any relaxation at 180 minutes.", "Fixed settings of DFT's correction of a hop: it takes up to 10 quasi-Newton steps, which start from the potential's force constants and move no atom over 0.2 Å. They end once the next is predicted to change the energy by under 0.02 eV, or 0.06 after the last that is allowed, and that change is added. A saddle whose first forces reach 0.15 eV/Å (rms) is also tested by a step off it, if any step is left.", "The remaining notes are on the crystal's structure and ground state.", "The gap in r²SCAN is typically 20 to 30% too narrow, by our tests."], "caution": "Some of these results are doubtful; see the notes after them.", "values": {"barrier_eV": 0.51, "path_crosses_the_crystal": "in the ab plane", "hops_calculated_in_DFT": [{"between": "O1 and O3", "length_Å": 2.76, "direction": "along ⟨101⟩", "saddle_above_the_lowest_form_eV": 0.47}, {"between": "O2 and O3", "length_Å": 2.75, "direction": "along ⟨110⟩", "saddle_above_the_lowest_form_eV": 0.51}, {"between": "O2 and O1", "length_Å": 2.77, "direction": "along ⟨101⟩", "saddle_above_the_lowest_form_eV": 0.58}, {"between": "O2 and O1", "length_Å": 2.8, "direction": "along ⟨101⟩", "saddle_above_the_lowest_form_eV": 0.62}], "energy_above_the_lowest_form_eV": {"O2": 0.0, "O1": 0.02, "O3": 0.07}, "neighbours_of_the_moving_ion": {"at_the_limiting_saddle": "1 Ti at 1.77 Å and 2 Sr at 2.40 to 2.43 Å", "nearest_other_atom_there": "O at 2.67 Å", "nearest_Ti_there_had_they_not_moved": "1.59 Å", "nearest_Ti_when_it_is_on_its_lattice_site": "2 at 1.96 Å"}, "size_correction_in_the_barrier_eV": 0.01, "by_the_learned_potential_alone": {"barrier_eV": 0.58, "energies_along_the_limiting_hop_without_size_correction_eV": [0.05, 0.2, 0.46, 0.6, 0.44, 0.17, 0.07], "limiting_hop_bows_by_Å": 0.1}}, "structure": {"cell": {"a": 7.844, "c": 7.927}, "sites": [["Ba", "2a", 0, 0, 0.0004], ["Sr", "2a", 0, 0, 0.4955], ["Sr", "4b", 0, 0.5, 0.4962], ["Ti", "8c", 0.2497, 0.2497, 0.744], ["O", "8c", 0.2472, 0.2472, 0.5089], ["O", "8d", 0.2512, 0, 0.2589], ["O", "8d", 0.2527, 0, 0.7565]], "relaxed_in": "r²SCAN", "starting_structure": "an ordered model of a disordered alloy, made by putting other elements into a structure from the Materials Project or the Crystallography Open Database and relaxing it with the learned potential PET-OMat"}, "ground_state": {"method": "r²SCAN", "program": "dft", "energy_above_hull_meV_per_atom": 5, "magnetic_order": "none"}, "notes_on_the_results": {"notes": ["As the potential relaxes it, without DFT, the vacancy is lowest at O1. It is 0.01 eV higher at O2 and 0.05 eV higher at O3.", "On the potential's vacancy and saddle, r²SCAN found forces of 0.10 eV/Å (rms). Relaxing them in r²SCAN moved atoms by up to 0.08 Å. That took 3 steps for the vacancy and 1 step for the saddle.", "Joining hops into one network in all three directions takes 0.58 eV, by a calculation that rests partly on structures which only the potential relaxed.", "In the supercell the potential has 0.60 eV for the saddle that limits its own easiest path, and on the same structures, with no atom moved, a second potential, PET-OMat, has 0.47 eV.", "The search follows a limited number of forms and hops, and can miss a lower path. Of 17 candidate hops, 7 were followed to a saddle."]}, "run_times": {"this_property": ["The learned potential PET-MAD, relaxations and nudged elastic bands for a vacancy's hops (79 atoms, at least 7 paths, minima and saddles relaxed again with 319 atoms): 6.2 min on 16 vCPUs (Intel Xeon).", "The learned potential PET-MAD, finite-difference Hessian to precondition DFT's steps, 7 runs (79 atoms): 78 s to 2.4 min each on 4 vCPUs, summing to 12 min.", "r²SCAN single point, 26 runs (79 atoms, 1 k-point, charged cell): 15 to 24 s each on 4 vCPUs (AMD EPYC), summing to 9.2 min.", "Together these used 3.1 vCPU-hours."]}}